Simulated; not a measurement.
{"formula": "Ca2YZn2", "space_group": "P4/mbm", "property": "optical response and colour of a metal", "method": {"name": "r²SCAN", "program": "dft", "known_error": "In our tests on 21 metals, its reflectance near 633 nm missed the measured one by 4 percentage points in the median, but by 19 to 28 in copper, TiN and AuAl₂, and in an earlier test by 38 in VN."}, "notes": ["The spectrum is that of independent particles, without local fields or spin–orbit coupling. The free electrons' damping isn't calculated, but taken as 0.1 eV. The transitions between bands are smeared by 0.1 eV, and their lifetimes, which would smooth peaks and dips, are left out.", "A reflectance is a flat surface's at normal incidence, and the colour is that of its mirror reflection in daylight. They and ε are means over polarisations. The film is free-standing and has that mean ε, and the sunlight is AM1.5G. The sphere is far smaller than the wavelength, and a value for a range is a mean over photon energy. The dip is the lowest clear local minimum from 390 to 750 nm, and its place is only rough.", "The lowest plasmon is taken as the first energy at which ε₁ rises through zero with an ε₂ under 2, or under 5 if that zero is sharp. The strongest peak of energy loss can lie far higher. Over 8 eV ε₁ often grazes zero, so the plasmon can be many eV wide, and another zero could have counted. Its energy hasn't been tested against measurement."], "structure": {"cell": {"a": 7.452, "c": 4.924}, "sites": [["Ca", "4g", 0.1734, 0.6734, 0], ["Y", "2b", 0, 0, 0.5], ["Zn", "4h", 0.383, 0.883, 0.5]], "relaxed_in": "r²SCAN", "starting_structure": "a calculated one from the Alexandria database"}, "values": {"unscreened_plasma_energy_of_free_electrons_eV": 3.06, "least_unscreened_plasma_energy_over_polarisations_eV": 2.41, "polarisation_of_plasmon_and_onset": "across c", "lowest_plasmon_eV": 11.03, "interband_onset_eV": null, "reflectance_percent": {"450 nm": 68, "550 nm": 61, "633 nm": 66, "650 nm": 65}, "permittivity_at_633_nm": {"ε1": -11, "ε2": 15}, "dip_in_reflectance": {"wavelength_nm": 520, "reflectance_percent": 60}, "interband_ε2": {"0.5 eV": 63, "0.75 eV": 44, "1 eV": 36, "1.25 eV": 28, "1.5 eV": 25, "2 eV": 14, "3 eV": 4.0, "5 eV": 3.8}, "plasmonic_quality_−ε1/ε2_at_633_nm": 0.76, "colour_CIELAB": {"L*": 83, "a*": 4, "b*": -3, "C*": 5}, "sunlight_absorbed_by_an_opaque_piece_percent": 36, "daylight_through_a_10_nm_film_percent": 35, "width_of_hyperbolic_range_eV": 0.0, "absorption_of_a_small_sphere_in_water_um2_per_um3": {"400 to 700 nm": 26, "700 to 1350 nm": 5.5}, "mean_interband_ε2_from_800_to_2500_nm": 38}, "ground_state": {"method": "r²SCAN", "program": "dft", "energy_above_hull_meV_per_atom": 99, "magnetic_order": "none"}, "notes_on_the_results": {"notes": ["The free electrons' plasma energy is 3.06 eV (3.3 across c and 2.4 along c). The plasmon is given for light polarised across c, where the crystal conducts best. With the transitions between bands, the lowest plasmon lies at 11.03 eV, where that polarisation's ε₁ rises through zero and ε₂, with the free electrons' part, is 0.35. By axis, the lowest plasmons are: none under 8 eV across c and 3.10 eV (a zero at 0.49 eV is too damped) along c.", "Up to 8 eV, the mean ε₂ of the transitions between bands has a local peak of 4.2 at 5.6 eV. For light polarised across c, the ε₂ of the transitions between bands is already over 1 at 0.3 eV, the lowest energy that is looked at, so no onset is given. A clear window, in which it stays under 1 just above the plasmon, is looked for only where the plasmon lies under 5 eV.", "At 633 nm, by axis, ε is −16 + 16i across c and −2.7 + 13i along c. Depending on the polarisation, it reflects 73% across c and 51% along c, a contrast of 22 points.", "Between 0.5 and 5 eV, a small sphere of it in water absorbs with its most prominent peak at 3.48 eV, where its cross-section for each volume is 110 μm² per μm³ and ε is −3.3 + 2.8i for the polarisation that absorbs most. The sphere's plasmon needs ε₁ near −3.5 and a small ε₂.", "From 3.89 eV to 5.50 eV, ε₁ is negative for one polarisation and positive for another, and that is the widest of several such stretches. But to count as hyperbolic it has to be larger in size than ε₂ in both, and no such range is 0.05 eV wide. Within that stretch it comes nearest at 4.68 eV, where ε is −1.3 + 2.8i across c and 1.6 + 4.1i along c."]}, "run_times": {"this_property": ["r²SCAN single point with independent-particle optics (10 atoms, 216 k-points, 162 bands, k·p interpolation between the k-points): 91 s on 4 vCPUs (Intel Xeon)."]}}